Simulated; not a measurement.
{"material": "amorphous Zr₇₅Ba₂₅ oxynitride with 13% N", "nominal_atomic_percent": {"Ba": 9.46, "N": 8.08, "O": 54.09, "Zr": 28.37}, "how_its_cells_were_made": "The learned potential PET-MAD-S 1.6 cooled 6 melts of about 99 atoms (starting temperature 4200 to 4500 K) at 91 to 99 K/ps, with its pressure corrected to DFT's, to 45% of their starting temperature, and then to 300 K in a few ps. VASP, in r²SCAN+rVV10 without spin, then relaxed each glass's atoms and volume at 0 K. Springs kept the hot anions from pairing. So fast a quench leaves more disorder than a real glass has, and the composition may really crystallise or unmix.", "cell": "Number 3 of 6. One cell's values scatter about the glass's.", "atoms_in_the_cell": {"Ba": 9, "N": 8, "O": 53, "Zr": 28}, "structure": {"method": "A learned potential's quench, last relaxed in r²SCAN+rVV10 by our DFT code.", "cubic_cell_side_angstrom": 11.379, "positions_angstrom": {"Ba": [[8.98, 3.63, 6.95], [9.12, 10.6, 1.99], [5.22, 8.64, 2.85], [11.32, 5.13, 10.12], [5.49, 5.28, 5.71], [10.86, 9.48, 9.96], [3.56, 3.89, 8.95], [5.24, 1.11, 1.07], [2.19, 3.82, 2.39]], "N": [[1.03, 3.41, 8.16], [7.53, 3.53, 1.35], [1.41, 0.13, 4.74], [8.3, 6.06, 10.58], [7.7, 1.22, 6.45], [0.85, 6.41, 3.21], [1.83, 6.1, 6.91], [5.23, 9.81, 5.26]], "O": [[2.81, 0.34, 0.73], [10.45, 7.93, 0.84], [6.92, 6.64, 2.06], [0.68, 1.13, 2.31], [4.1, 7.01, 4.39], [4.08, 5.86, 1.86], [0.32, 2.92, 0.4], [1.4, 8.36, 5.76], [2.3, 4.66, 11.25], [7.05, 4.95, 8.49], [2.03, 7.63, 0.3], [2.57, 0.86, 7.18], [2.57, 4.51, 4.87], [5.54, 10.67, 8.51], [5.41, 4.68, 11.15], [9.75, 6.27, 8.04], [7.35, 0.25, 11.25], [8.61, 4.12, 4.35], [2.68, 9.07, 2.25], [11.18, 10.79, 7.24], [7.6, 9.57, 3.79], [0.0, 2.39, 5.88], [7.2, 2.37, 9.3], [9.26, 3.23, 10.66], [4.42, 1.46, 9.33], [9.93, 1.48, 8.32], [9.93, 11.34, 4.89], [7.25, 7.21, 6.39], [10.23, 0.6, 11.3], [8.51, 10.72, 9.06], [4.94, 9.83, 0.06], [9.18, 7.1, 3.58], [7.71, 9.86, 6.42], [10.87, 5.32, 5.72], [6.8, 8.37, 8.94], [2.63, 9.47, 9.62], [4.54, 7.37, 7.17], [5.68, 3.78, 3.38], [0.2, 9.55, 3.26], [5.08, 0.97, 5.89], [3.78, 11.37, 3.41], [9.36, 1.8, 2.72], [10.09, 8.51, 6.0], [11.17, 3.53, 3.25], [1.4, 0.62, 9.58], [7.86, 8.84, 0.26], [0.86, 10.21, 0.65], [9.88, 5.22, 1.58], [3.47, 9.77, 7.22], [6.79, 0.88, 3.25], [3.51, 6.64, 9.45], [5.28, 3.3, 7.25], [0.67, 7.77, 8.61]], "Zr": [[7.36, 4.18, 10.45], [1.15, 4.21, 6.28], [11.04, 1.54, 4.08], [9.09, 11.24, 7.09], [0.83, 0.99, 0.15], [7.49, 2.8, 3.3], [6.74, 9.89, 10.31], [5.94, 1.61, 7.74], [6.73, 11.23, 5.01], [11.29, 7.07, 6.93], [5.65, 9.0, 7.11], [5.9, 4.99, 1.79], [8.75, 1.21, 10.04], [2.31, 6.63, 4.78], [8.34, 8.23, 5.06], [8.62, 7.01, 0.97], [10.33, 5.42, 3.67], [3.59, 11.14, 5.48], [2.88, 9.62, 0.2], [9.87, 3.22, 1.31], [7.87, 6.69, 8.6], [3.36, 11.24, 8.74], [0.64, 1.46, 7.79], [3.41, 6.16, 11.37], [0.2, 9.99, 5.34], [0.74, 8.03, 1.97], [2.75, 7.81, 8.03], [1.92, 10.95, 2.78]]}}, "density": {"method": "The volume that VASP's r²SCAN+rVV10 gave after the learned potential's quench.", "known_error": "It was 4% from the measured density (root mean square) in 45 oxide glasses and dense films.", "g_per_cm3": 5.35}, "thermal_conductivity": {"method": "Calculated by the harmonic theory of Allen and Feldman, in r²SCAN+rVV10 without spin, by our plane-wave PAW DFT code. That relaxed the cell's atoms again at its volume, to 0.003 eV/Å, and found its force constants by perturbation theory, at 500 eV and Γ. They were interpolated to 4×4×4 wavevectors, with the long-ranged forces of the Born charges. A mode's diffusivity sums its couplings to the others by the heat flux, and we gave that sum's delta function a Gaussian's standard deviation of 1 meV, which is four spacings of the lower half of the modes. The modes have Bose–Einstein statistics, and the structure is frozen at every temperature. Anharmonicity, the long free paths of sound waves, any electrons' heat and a film's interfaces are left out.", "known_error": "It usually reads low, and it failed its check on films. For about 55 bulk oxide glasses at room temperature, it gave a median 0.8 of the measured value, and 0.65 to 1.1 for eight in ten. About a quarter of those were measured as diffusivities, which we multiplied by our own heat capacities. For 19 oxide and nitride films the median was 0.8 too, but that range was 0.5 to 1.6, and it predicted the changes between one laboratory's films no better than assuming none. In–Zn and In–Ga–Zn oxides read 0.45 to 0.75, and no oxide of Hf or Zr could be checked. Other temperatures are nearly unchecked, and the cold values can be much lower still, as Si₃N₄'s was at 100 K.", "at_300_k_w_per_m_k": 0.736, "along_x_y_and_z_at_300_k_w_per_m_k": [0.733, 0.728, 0.748], "by_temperature_w_per_m_k": {"100 K": 0.388, "150 K": 0.526, "200 K": 0.623, "250 K": 0.69, "300 K": 0.736, "400 K": 0.793, "500 K": 0.824, "600 K": 0.843}}, "dielectric_response": {"method": "Perturbation theory in r²SCAN+rVV10 by our DFT code, on a shifted 2×2×2 mesh, with the ions' part from the harmonic modes at Γ. One soft mode can dominate that part in a cell.", "known_error": "These weren't themselves checked against measurements. In 356 oxide cells both constants were a median 2% above those of a method in VASP, whose static constant erred by about 25% against measured oxides. That one was 1.6 to 1.8 times too high for five of nine films with much La or Zr, and only 0.4 to 0.6 of the four highest measured constants, those of Nb₂O₅, SrTa₂O₆, LaLuO₃ and a bismuth borate.", "electronic_dielectric_constant": 4.5, "static_dielectric_constant": 21.0, "mean_born_charges_e": {"Ba": 2.85, "N": -3.08, "O": -2.55, "Zr": 4.79}}, "run_times": ["r²SCAN+rVV10 relaxation, perturbation theory with a field and Allen–Feldman sums in our DFT code (98 atoms): 563 s on 16 vCPUs (AMD EPYC)."]}